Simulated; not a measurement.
{"formula": "KInPu2Cl8", "space_group": "P2/m", "property": "altermagnetism and spin splitting", "method": {"name": "r²SCAN+U (U = 1 eV on Pu)", "program": "dft", "known_error": "Its classing of a given order agreed with a second analysis for all 137 antiferromagnets in our tests, so it is as sure as the calculated order and structure."}, "notes": ["These values belong to the calculated collinear order, which may well not be the real one, and another order would have others.", "The values leave out spin–orbit coupling.", "The remaining notes are on the crystal's structure and ground state.", "The moments on plutonium are the spins alone, without the orbital moment, which opposes the spin and is usually as large or larger. The real moments on plutonium, and their order, may be quite different, or they may vanish. With five 5f electrons plutonium's real moment is about 1 μB at most, and with six it is zero, so a larger spin here doesn't mean a larger real moment.", "r²SCAN+U can choose the wrong magnetic order, or give one to a crystal that really has none."], "values": {"is_altermagnet": false, "largest_spin_moment_within_a_sphere_μB": 4.7}, "structure": {"cell": {"a": 7.15, "b": 8.7, "c": 6.526, "beta": 93.82}, "sites": [["K", "1a", 0, 0, 0], ["In", "1b", 0, 0.5, 0], ["Pu", "2l", 0.5, 0.2497, 0.5], ["Cl", "2m", 0.2929, 0, 0.6335], ["Cl", "2n", 0.2926, 0.5, 0.629], ["Cl", "4o", 0.2784, 0.2483, 0.1543]], "relaxed_in": "r²SCAN+U (U = 1 eV on Pu)", "starting_structure": "a calculated one from the Alexandria database"}, "ground_state": {"method": "r²SCAN+U", "program": "dft", "energy_above_hull_meV_per_atom": 69, "magnetic_order": "antiferromagnetic"}, "notes_on_the_results": {"notes": ["In the calculated order, spins are opposed in all of the Pu–Pu pairs at 4.35 Å. The real crystal's pattern can be another.", "It isn't an altermagnet, since an inversion takes one spin's atoms to the other's, which makes the two spins' bands the same at every k-point. None of the orders that were searched is one."]}}